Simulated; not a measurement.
{"fragment": "CH3C(C)CH", "formula": "C4H4", "face": "γ-TiAl(110)", "about": "Part of a network of reactions for the thermal atomic layer deposition of TiAl on itself. The slab was cut from the crystal at rev-vdW-DF2's lattice (a = 2.808, c = 4.064 Å), and is 8.4 Å thick, with its lowest 57% of atoms held and Al outermost. Its indices are those of the usual four-atom cell, whose a is √2 times that one. In rev-vdW-DF2 it had the lowest surface energy, by only 1 to 3%, of 8 endings of 5 low-index faces that aren't polar, each in its smallest cell, at chemical potentials midway between those of the film's equilibria with its two neighbouring solids. In rev-vdW-DF2's tests of this slab with Cl, CO and an adatom, a finer k-mesh than the energies' moved an energy of adsorption by up to 0.02 eV (1.3%), a wider cell (where the site was the same) by 0.02 eV (1.4%), and more held layers by 0.09 eV (6.0%), where the percentages are of those energies' mean size. The film is taken to be this form of the crystal, though it may grow in another, or be amorphous. The clean slab has no moment in rev-vdW-DF2, but r²SCAN+rVV10 has a magnetic state that is 5 meV an atom lower, which isn't used.", "method": "Plane-wave PAW DFT. rev-vdW-DF2 made the structures and vibrations, from starts that learned potentials proposed, and r²SCAN+rVV10, optB88-vdW and RPBE are single points on those structures. optB88-vdW is close kin to rev-vdW-DF2, so their agreement shows little, and RPBE has no dispersion, so it binds large fragments too weakly. A star marks what is adsorbed. Each fragment is alone in its cell on a clean face, where a film that grows is crowded and rough. Energies are electronic, with no zero-point energy unless they say so. The slab is Al48Ti36, with its lowest 48 atoms held, in a cell of 1.37 nm² by 25 Å, with a dipole correction. Its k-mesh is 2×2 shifted for structures and 3×3 for energies, which are extrapolated from a Gaussian smearing of 0.2 eV. Each energy had a search for lower electronic states. rev-vdW-DF2's also tested for a magnet, and the other methods have spin only where it found one. Free molecules and solids were relaxed in rev-vdW-DF2 too, in cells and meshes of their own, and each method has one cutoff for them and the slab. Atoms count as bonded within 1.22 times the sum of their covalent radii plus 0.1 Å, and hollows of different stacking aren't told apart. Wavenumbers are with the slab held still, so by the reduced mass the stretch of a bond to one of its atoms is too low, by up to about half where that atom is much the lighter.", "search": "The learned potential PET-MAD relaxed 112 starts, which were made by docking it at random sites. It then tried 64 changes to the lowest. Another learned potential relaxed 144 more starts. DFT relaxed 5 of the proposed structures.", "known_errors": ["Against 9 binding energies of H, O and small molecules on Ru, Rh and Ir, derived from measurements, the mean absolute error was 0.33 eV (29% of the mean size) in rev-vdW-DF2, 0.49 (43%) in r²SCAN+rVV10, 0.33 (29%) in optB88-vdW and 0.29 (25%) in RPBE. In rev-vdW-DF2, all of them were too strong. RPBE's error is mostly that of NH₃ and two alkanes, which it binds too weakly or not at all. In rev-vdW-DF2, 7 differences between them of over 0.2 eV (0.61 on average) were 25% off, and 100% had the right sign. So rev-vdW-DF2 missed our pass mark (0.2 eV and 25%, with differences under 50% off and 85% right in sign). Trends between faces are barely tested. No measured case had a halogen, a precursor or a large ligand, or was on Mo or a compound.", "A random 75 early fragments were searched again, about three times as hard and from another seed. In rev-vdW-DF2 that found a state over 0.1 eV lower (3% of a mean formation energy) in 6 of them, by at most 0.8 eV. The larger ones among them had had about 50 to 65 starts on PET-MAD, where later ones have 112."], "first_starts_that_became_something_else_on_PET-MAD": {"cyclo[C(CH3)CCH]*": 9, "CH3C(C)C* + H*": 2}, "formation_energy_eV": {"reaction": "4 CH4(g) → CH3C(C)CH* + 6 H2(g)", "rev-vdW-DF2": 3.69, "r²SCAN+rVV10": 4.18, "optB88-vdW": 3.62, "RPBE": 4.93, "range": "1.31 eV, 32% of their mean size (0.56 eV without RPBE)", "signs": "agree"}, "in_rev-vdW-DF2": {"bonded": "C to 2 Al and 2 Ti; C to 1 Al; C to 2 Al", "bonds_to_the_slab_Å": {"C1–Al(s)": [2.1, 2.21], "C1–Ti(s)": [2.13, 2.14], "C2–Al(s)": [2.27], "C3–Al(s)": [2.04, 2.11]}, "own_bonds_Å": {"C1–C2": 1.44, "C2–C3": 1.42, "C3–H4": 1.1, "C2–C5": 1.51, "C5–H6": 1.1, "C5–H7": 1.1, "C5–H8": 1.1}, "bader_charge_e": -2.67, "bader_charges_e": {"C1": -1.58, "C2": -0.1, "C3": -1.07, "H4": 0.02, "C5": 0.01, "H6": 0.01, "H7": 0.02, "H8": 0.02}, "work_function_eV": {"clean": 4.29, "with_it": 3.99}, "d_band_centre_of_the_bonded_atoms_when_clean_eV": 1.13, "largest_move_of_a_slab_atom_Å": 0.21, "wavenumbers_cm-1": "66 110 159 225 285 307 346 515 547 616 795 891 976 995 1072 1249 1292 1336 1416 1427 2919 2978 2987 3026", "poses_and_their_eV_above_it_on_the_structures_mesh": [["C to 2 Al and 2 Ti (×2)", -0.01], ["C to 2 Al and 2 Ti; C to 1 Al; C to 2 Al", 0.0], ["C to 2 Al and 2 Ti; C to 1 Ti; C to 2 Al and 1 Ti", 0.08], ["C to 2 Al and 2 Ti (×2); C to 1 Al and 1 Ti", 0.56]], "structure_Å": "C1 0.00 0.00 0.30; C2 -0.58 -0.41 1.56; C3 -1.73 -1.24 1.54; H4 -2.28 -1.33 2.48; C5 -0.02 0.13 2.86; H6 -0.70 -0.04 3.70; H7 0.21 1.20 2.77; H8 0.93 -0.39 3.07; Ti(s) 0.06 -1.24 -1.44; Ti(s) 0.00 1.52 -1.20; Al(s) 2.08 0.16 0.07; Al(s) -2.19 0.23 0.10; Al(s) -2.00 -2.66 0.10"}, "run_times": ["a search for a fragment's poses with the learned potential PET-MAD (92 atoms): 584 s on 16 vCPUs (Intel Xeon).", "relaxations with a learned potential, and not DFT (92 atoms): 20 s on one shared H100.", "rev-vdW-DF2 relaxation of a slab, 6 runs (84 to 92 atoms): 24 to 371 s each on 16 vCPUs (AMD EPYC, Intel Xeon).", "rev-vdW-DF2 single point on a slab, with a search for lower electronic states, 4 runs (84 to 92 atoms): 22 to 909 s each on 16 vCPUs (AMD EPYC, Intel Xeon).", "r²SCAN+rVV10 single point on a slab, with a search for lower electronic states, 2 runs (84 to 92 atoms): 85 to 336 s each on 16 vCPUs (AMD EPYC, Intel Xeon).", "optB88-vdW single point on a slab, with a search for lower electronic states, 2 runs (84 to 92 atoms): 35 to 97 s each on 16 vCPUs (AMD EPYC, Intel Xeon).", "RPBE single point on a slab, with a search for lower electronic states, 2 runs (84 to 92 atoms): 26 to 39 s each on 16 vCPUs (AMD EPYC).", "rev-vdW-DF2 force constants of an adsorbate by finite differences in the DFT code, 2 runs (92 atoms): 268 to 308 s each on 16 vCPUs (AMD EPYC)."]}